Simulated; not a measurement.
{"formula": "Tl2PbIn2I6", "space_group": "C2/m", "property": "electric field gradients and quadrupole couplings", "method": {"name": "r²SCAN+rVV10", "program": "dft", "known_error": "In our tests on 74 crystals, 83 quadrupole couplings of various elements lay typically 10% from the measured ones, and within 25% four times in five, though small ones can be far off."}, "notes": ["The gradients are for atoms at rest. Vzz is the tensor's principal value of largest size. A coupling is the size of eQVzz/h, for the isotope's tabulated quadrupole moment Q (Stone, IAEA, INDC(NDS)-0833, 2021). A site's number counts its element's sites in the structure's order.", "Spin–orbit coupling is left out, which can move the gradients at and beside Tl, Pb, In and I. In our tests it moved some heavy elements' by next to nothing, and Bi's in Bi₂Se₃ by over half.", "We haven't compared a gradient at Tl and Pb with measurement, so the known error doesn't cover it.", "The remaining notes are on the crystal's structure and ground state.", "Without spin–orbit coupling, the gap in r²SCAN+rVV10 of a compound of Pb, Bi or Po can be far wider than the real one, as it is in PbTe and Bi₂Te₃.", "With spin–orbit coupling a gap in r²SCAN+rVV10 is usually too narrow, so it needn't be nearer the real one than the gap without."], "caution": "Some of these results are doubtful; see the notes after them.", "values": {"sites": {"Tl": {"Vzz_1e21_V_per_m2": 2.45, "asymmetry": 0.82}, "Pb": {"Vzz_1e21_V_per_m2": 1.81, "asymmetry": 0.82}, "In": {"Vzz_1e21_V_per_m2": 0.82, "asymmetry": 0.23, "isotope": "115In", "quadrupole_coupling_size_MHz": 15.3, "highest_NQR_line_MHz": 2.54}, "I1": {"Vzz_1e21_V_per_m2": -3.3, "asymmetry": 0.55, "Vzz_axis": "at 89° to its shortest bond (to Pb)", "isotope": "127I", "quadrupole_coupling_size_MHz": 54.9, "highest_NQR_line_MHz": 15.6}, "I2": {"Vzz_1e21_V_per_m2": 14.3, "asymmetry": 0.9, "Vzz_axis": "along its bonds to Pb and Tl", "isotope": "127I", "quadrupole_coupling_size_MHz": 238, "highest_NQR_line_MHz": 63.9}}}, "structure": {"cell": {"a": 8.292, "b": 14.521, "c": 8.326, "beta": 110.94}, "sites": [["Tl", "4g", 0, 0.1709, 0], ["Pb", "2c", 0, 0, 0.5], ["In", "4h", 0, 0.3284, 0.5], ["I", "4i", 0.2388, 0, 0.2622], ["I", "8j", 0.2518, 0.1518, 0.7501]], "relaxed_in": "r²SCAN+rVV10", "starting_structure": "a calculated one from the Alexandria database"}, "ground_state": {"method": "r²SCAN+rVV10", "program": "dft", "energy_above_hull_meV_per_atom": 51, "magnetic_order": "none"}, "notes_on_the_results": {"notes": ["By Löwdin's projections, I1's p orbital along the axis of Vzz holds 1.75 electrons, and the two across it 1.74 each on average; I2's p orbital along the axis of Vzz holds 1.67 electrons, and the two across it 1.78 each on average. These counts move charge from anions to cations, so they compare only between sites with like neighbours, and to about 0.03 electron. In our tests an imbalance of under 0.2 electron followed the gradient poorly.", "Where the asymmetry is near 1, Vzz's sign and axis say little."]}, "run_times": {"this_property": ["r²SCAN+rVV10 single point with electric field gradients (11 atoms, 100 k-points): 16 s on 16 vCPUs (Intel Xeon).", "r²SCAN+rVV10 single point (11 atoms, 100 k-points): 25 s on 16 vCPUs (Intel Xeon).", "Together these used 11 vCPU-minutes."]}}